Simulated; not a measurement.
{"formula": "Cs2Ag2TiS4", "space_group": "P4_2/mcm", "property": "relaxed structure and ground state", "method": {"name": "vdW-DF2", "program": "VASP 6.6.1", "in_general": "The crystal is relaxed with density functional theory in VASP, a plane-wave PAW code, using vdW-DF2, a nonlocal van der Waals functional, with spin. DFT starts from a learned potential's guess (PET-MAD or PET-OMat) where that lies near the starting structure, and from the starting structure too where the guess goes far. A few collinear magnetic orders are tried wherever a moment survives, and the relaxation keeps the starting symmetry unless such an order lowers it. All this is at 0 K, for perfectly ordered crystals, without zero-point energy, spin–orbit coupling or a Hubbard U. VASP gives the energies, forces and stresses, and our own optimiser moves the atoms and the cell, with the stress corrected for the finite cutoff."}, "values": {"volume_Å3_per_atom": 30.74, "density_g_per_cm3": 3.95, "formation_energy_eV_per_atom": -1.16, "band_gap_eV": 1.66, "least_direct_gap_eV": 1.81, "magnetic_order": "none"}, "structure": {"cell": {"a": 6.287, "c": 13.995}, "sites": [["Cs", "4i", 0.2728, 0.2728, 0], ["Ag", "4e", 0, 0.5, 0.25], ["Ti", "2b", 0, 0, 0.25], ["S", "8o", 0.2086, 0.2086, 0.3519]], "relaxed_in": "vdW-DF2", "starting_structure": "a measured one from the Crystallography Open Database", "before_relaxation": {"space_group": "P4_2/mcm", "cell": {"a": 6.024, "c": 13.566}, "sites": [["Cs", "4i", 0.2714, 0.2714, 0], ["Ag", "4e", 0, 0.5, 0.25], ["Ti", "2b", 0, 0, 0.25], ["S", "8o", 0.2148, 0.2148, 0.3519]]}}, "measured": ["Measured at 153 K: a = 6.024 Å and c = 13.566 Å (Huang and Ibers, Inorganic Chemistry, 2001; COD 4319682). The relaxed volume is 12.4% larger. In the measured cell, the relaxed fractional coordinates put every atom within 0.06 Å of its measured place."], "notes_on_the_results": {"notes": ["Relaxed Cs₂Ag₂TiS₄: space group P4_2/mcm, 18 atoms in the primitive cell, 30.74 Å³ per atom, 3.95 g/cm³", "Neighbours: Cs has 8 S (4 at 3.69 and 4 at 3.88 Å) [distorted CsS₈ cube]. Ag has 4 S at 2.67 Å and 2 Ti at 3.14 Å [AgS₄ tetrahedron, angles 93 to 121°]. Ti has 4 S at 2.34 Å and 4 Ag at 3.14 Å [TiS₄ tetrahedron, angles 105 to 112°]. S has 1 Ti at 2.34 Å, 2 Ag at 2.67 Å and 4 Cs (2 at 3.69 and 2 at 3.88 Å).", "Formation energy: −1.160 eV per atom, from bcc Cs (space group Im-3m), fcc Ag (space group Fm-3m), hcp Ti (space group P6_3/mmc) and orthorhombic S₈ (space group Fddd).", "Magnetism: no moments survive from a start with parallel spins.", "Band gap (vdW-DF2): 1.66 eV, indirect, from M to Γ. The least direct gap is 1.81 eV, at M."]}, "run_times": {"this_calculation": ["VASP, vdW-DF2 single point, 2 runs (18 atoms): 68 s (8 k-points, spin-polarised, light settings) and 85 s (75 k-points) on 32 vCPUs (AMD EPYC).", "The learned potential PET-OMat, finite-difference Hessian to precondition DFT's relaxation (18 atoms): 11 s on 4 vCPUs (AMD EPYC).", "VASP, vdW-DF2 relaxation (18 atoms, 8 k-points, 4 steps): 2.9 min on 32 vCPUs (AMD EPYC).", "VASP, vdW-DF2 single point with band energies (18 atoms, 16 k-points, bands at 41 k-points): 2.2 min on 32 vCPUs (AMD EPYC).", "Together these used 4.1 vCPU-hours."]}}